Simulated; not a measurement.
{"formula": "Th4CmO10", "space_group": "I4/mmm", "property": "orbital make-up of the electronic states", "method": {"name": "r²SCAN, with Löwdin's projections of the states", "program": "our DFT code", "known_error": "In our tests on 61 crystals, our DFT code and VASP agreed within 0.05 eV on a centre and 1 point on a share nine times in ten, but another choice of orbitals often changes a share by 10 to 60% of itself, and typically moves a centre by 0.1 eV, or by 0.3 for an early metal's d and 0.7 for a metal's p."}, "notes": ["Our DFT code projects the states on free atoms' orbitals, made orthogonal by Löwdin's method, and our own script averages over energy, so counts and shares are approximate.", "A shell's centre is the mean energy of the middle 80% of its filled states, over all its element's atoms, and its marks are the means around their 10% and 90% points. Its count includes its share of the bonds, so a formally empty shell has one too.", "What a shell has below the lowest energy that is counted, as in the 2s bands of N, O and F, is left out, so its count can be short.", "Energies are from the valence-band top, and states are counted down to −12 eV. A shell may have gaps between its marks, so its centre is a mean and needn't be a level. Weight in a distant band can pull a mark far out, and the centre too.", "In reality the 5f states of Cm are much changed by spin–orbit coupling and by correlation, which are left out, so their figures are only a rough guide.", "The shares of the highest filled and the lowest empty state are means over any states that are degenerate with them. Those within 0.3 eV can differ, since a flatter band nearby can outweigh that state.", "In reality the 5f states of Th and Cm are much changed by spin–orbit coupling and by correlation, which are left out, so their figures are only a rough guide.", "The rest of the states lies in shells that aren't named, such as most elements' outer s, or in no orbital, as between the atoms. Most metals' empty p shells aren't projected on, so their neighbours' counts and shares take in part of that weight.", "The d shells of Th and Cm are wide enough to take in part of the neighbours' states, so their weight in the filled states can be too high.", "The f shell of Th is empty in the free atom, so its count is mixed in from other states, and its weight in the filled states depends much on the projection.", "These states are calculated without spin–orbit coupling, which would split Th 5f and Th 6d.", "The remaining notes are on the crystal's structure and ground state.", "Nearly all the compounds of Cm from which the hull is built are copies of like elements' compounds, so a missing competing phase is likelier than usual.", "A partly filled 5f shell has several states in r²SCAN, and a calculation can end in one that is up to 0.1 eV per atom above the lowest, with another gap and another ranking of the magnetic orders.", "The ground state's moments on curium are the spins alone, without the orbital moments that spin–orbit coupling brings. The real moments on curium, and their order, may be quite different, or they may vanish.", "r²SCAN puts the filled 5f levels of curium too high and the empty ones too low, so the real gap may be much wider than r²SCAN's, as it was by 1.5 to 2 eV in our tests of three dioxides.", "r²SCAN can choose the wrong magnetic order, or give one to a crystal that really has none."], "values": {"filled_shells": {"Th 6d": {"electrons_per_atom": 1.3, "centre_eV": -2.8, "lower_mark_eV": -3.7, "upper_mark_eV": -1.4}, "Th 5f": {"electrons_per_atom": 0.6, "centre_eV": -1.48, "lower_mark_eV": -2.9, "upper_mark_eV": -0.6}, "Cm 6d": {"electrons_per_atom": 1.2, "centre_eV": -2.81, "lower_mark_eV": -3.8, "upper_mark_eV": -1.3}, "Cm 5f": {"electrons_per_atom": 6.8, "centre_eV": -1.73, "lower_mark_eV": -2.7, "upper_mark_eV": -0.6}, "O 2p": {"electrons_per_atom": 4.7, "centre_eV": -1.9, "lower_mark_eV": -3.4, "upper_mark_eV": -0.6}}, "shares_within_0.3_eV_of_the_valence_band_top_percent": {"O 2p": 71, "Cm 5f": 21, "Th 5f": 3, "Th 6d": 1, "the rest": 3}, "shares_within_0.3_eV_of_the_conduction_band_bottom_percent": {"Cm 5f": 47, "O 2p": 46, "Th 6d": 2, "Th 5f": 1, "Cm 6d": 1, "the rest": 4}, "shares_of_the_highest_filled_state_percent": {"O 2p": 74, "Cm 5f": 20, "Th 5f": 2, "the rest": 3}, "shares_of_the_lowest_empty_state_percent": {"Cm 5f": 51, "O 2p": 41, "Th 6d": 2, "Th 5f": 1, "the rest": 5}}, "structure": {"cell": {"a": 3.938, "c": 27.794}, "sites": [["Th", "4e", 0, 0, 0.1994], ["Th", "4e", 0, 0, 0.4019], ["Cm", "2a", 0, 0, 0], ["O", "4d", 0, 0.5, 0.25], ["O", "8g", 0, 0.5, 0.0483], ["O", "8g", 0, 0.5, 0.1489]], "relaxed_in": "r²SCAN", "starting_structure": "a guess, made by putting other elements into another crystal's structure, with its cell estimated from like compounds, by learned potentials and a fit to DFT's volumes"}, "ground_state": {"method": "r²SCAN", "program": "our DFT code", "energy_above_hull_meV_per_atom": 12, "magnetic_order": "antiferromagnetic"}, "run_times": {"this_property": ["Our DFT code, r²SCAN single point with density of states (30 atoms, 6×6×6 k-mesh, 10×10×10 k-mesh for the density of states, spin-polarised): 3.4 min on 16 vCPUs (AMD EPYC)."]}}